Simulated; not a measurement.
{"formula": "GeSb2Te4", "space_group": "R-3m", "property": "point defect", "of": {"defect": "Te vacancy", "site": ["Te", "6c", 0, 0, 0.1302]}, "method": {"name": "DD-RSH-CAM supercell at one k-point, with the atoms relaxed from where r²SCAN+rVV10 left them after a search in PBEsol, and corrected for its size, with r²SCAN+rVV10's changes of energy in a larger supercell of 112 atoms", "program": "VASP 6.6.1, with our DFT code for the band gap and the permittivities, and pydefect 0.10.1 for the correction", "known_error": "Seven anion vacancies' levels were 0.2 eV from measured ones on average; those tests had no larger supercell and no relaxation in the hybrid."}, "notes": ["Those differ slightly, which adds to the error of any difference between the runs, and can by itself fail a check.", "An element's sites are numbered in the order in which the structure lists them.", "The remaining notes are on the crystal's structure and ground state.", "Without spin–orbit coupling, a narrow gap in r²SCAN+rVV10 of a compound of Sb, Te, Hg or Tl can be too wide as well as too narrow.", "With spin–orbit coupling a gap in r²SCAN+rVV10 is usually too narrow, so it needn't be nearer the real one than the gap without."], "caution": "Some of these results are doubtful; see the notes after them.", "structure": {"cell": {"a": 4.26, "c": 41.382}, "sites": [["Ge", "3a", 0, 0, 0], ["Sb", "6c", 0, 0, 0.4224], ["Te", "6c", 0, 0, 0.1302], ["Te", "6c", 0, 0, 0.2928]], "relaxed_in": "r²SCAN+rVV10", "starting_structure": "a calculated one from the Alexandria database"}, "values": {"host_band_gap_eV": 0.37, "stable_charges": [2, 0], "further_charges_may_be_stable": true, "transition_levels": [{"charges": "+2/0", "above_valence_band_eV": 0.08, "below_conduction_band_eV": 0.29}]}, "ground_state": {"method": "r²SCAN+rVV10", "program": "our DFT code", "energy_above_hull_meV_per_atom": 8, "magnetic_order": "none"}, "notes_on_the_results": {"notes": ["Charges from +2 to 0 were calculated, in a supercell of 49 atoms whose images lie 11.3 Å apart. There, at one mean-value k-point, away from Γ, VASP relaxed 14 defect structures with PBEsol, and then, with r²SCAN+rVV10, the best at each charge that the defect held. A relaxation stops, often at its first step in the second functional, once it is predicted to gain under 4 meV more in the first or 8 meV in the second, and that gain is counted. One that runs out of steps may have up to 50 meV left. The size correction (after Kumagai and Oba) uses a static permittivity taken as 42 to over 200 by axis. In our DFT code's perturbation theory with r²SCAN a polar vibration is too near zero in frequency to fix the permittivity, and that vibration is taken as real and very soft. That functional gives this crystal a direct gap of only 0.37 eV, so the permittivity is a rough one, from a coarse k-mesh that avoids the points of high symmetry. Each of two sites of Te had its own search through the charges. The numbers here are for the site Te1, on which the defect costs least in r²SCAN+rVV10, to within 0.1 eV, in mid-gap.", "VASP then relaxed the perfect cell and three of the defect's structures in DD-RSH-CAM, on the same lattice but without dispersion forces. The perfect cell's atoms moved by up to 0.05 Å, which gained 0.05 eV, and the defect's structures were given the same moves beforehand. The valence-band top is the perfect cell's highest level, moved by r²SCAN's step from its k-point to the true top. The gap of 0.37 eV is DD-RSH-CAM's by our DFT code on r²SCAN's structure, less the 0.03 eV by which relaxing narrowed it at the cell's k-point. Spin–orbit coupling is left out, and may narrow that gap by up to a few tenths of an eV. DD-RSH-CAM's share of exact exchange falls from 100% at short range to 2% at long range, which is the inverse of the crystal's electronic permittivity, and is half way between at 0.4 Å.", "With r²SCAN+rVV10, VASP also relaxed the states that are stable or nearly so in a larger supercell, of 112 atoms whose images lie 16.9 Å apart, and corrected them likewise. That changed their energies by +0.23 eV at +2, +0.10 eV at +1 and −0.07 eV at 0. DD-RSH-CAM wasn't run in that cell, and its energies at those charges are given the same changes. A still larger cell might move a level by up to as much again, either way.", "As the Fermi level rises through the gap, the defect's charge goes from +2 to 0. (+2/0) lies 0.08 eV above the valence-band top and 0.29 eV below the conduction-band bottom. It takes more than one electron at once (negative U), and there the charge +1 lies 0.14 eV higher. No negative state was found to be stable in the gap.", "Counting from the valence-band top, the study from r²SCAN+rVV10's energies, in HSE06's gap of 0.5 eV, has (+2/0) at 0.09 eV. That puts (+2/0) 0.43 eV below HSE06's conduction-band bottom.", "At a charge of +2, its 3 nearest Sb (at first 2.97 Å away) move about 0.25 Å outwards. At a charge of 0, its 3 nearest Sb (at first 2.97 Å away) move by up to 0.2 Å outwards and 0.3 Å inwards.", "The defect's own relaxation in DD-RSH-CAM gained 0.04 eV at +2, 0.05 eV at +1 and 0.15 eV at 0.", "No run was made at a negative charge, since the search stops where PBEsol shows no level of the defect's own for more electrons, so such a state isn't ruled out. That near the valence-band top, and at so high a charge, (+2/0) may not lie in the gap at all, given the error of the correction for the cell's size. Not every starting structure settled in the search for a distortion that traps an electron at a charge of +2, so a lower state at a charge of +1 may have been missed.", "The levels on the other site are only for information, and are from r²SCAN+rVV10's energies in the first supercell, counted from HSE06's valence-band top. On Te2 it costs 0.19 eV more in mid-gap, and has (+2/0) at 0.25 eV."]}, "run_times": {"this_property": ["Our DFT code, r²SCAN DFPT permittivity and Born charges with their ground state (7 atoms, 196 k-points, 1,323-point k-mesh for the density and further k-points of its own for the field's response): 3.9 min on 16 vCPUs (AMD EPYC).", "Our DFT code, RPA@r²SCAN dielectric matrix at one q-point with its ground state (7 atoms, 4 k-points, 904 empty bands, 150 eV screening cutoff): 13 s on 16 vCPUs (AMD EPYC).", "Our DFT code, DD-RSH-CAM single point (7 atoms, 100 k-points): 41 s on 16 vCPUs (AMD EPYC).", "Our DFT code, DD-RSH-CAM's screened stand-in single point with band energies (7 atoms, 100 k-points, bands at 9 k-points): 2.9 min on 16 vCPUs (AMD EPYC).", "Our DFT code, r²SCAN single point, 2 runs (7 atoms): 3 s (49 k-points) and 5 s (196 k-points) on 4 vCPUs (AMD EPYC).", "Our DFT code, r²SCAN single point with band energies, 4 runs (7 atoms): from 4 s (100 k-points, bands at 4 k-points) to 9 s (121 k-points, bands at 89 k-points) on 4 vCPUs (AMD EPYC), summing to 25 s.", "Our DFT code, HSE06 single point with band energies (7 atoms, 100 k-points, bands at 9 k-points): 2.1 min on 16 vCPUs (AMD EPYC).", "Our DFT code, r²SCAN DFPT permittivity and Born charges with their ground state (7 atoms, 49 k-points): 3.5 min on 4 vCPUs (AMD EPYC).", "Our DFT code, r²SCAN DFPT Γ-point phonons with their ground state (7 atoms, 49 k-points): 3.6 min on 16 vCPUs (AMD EPYC).", "pydefect, finite-size charge corrections, 16 runs: 2 to 4 s each on 4 vCPUs (AMD EPYC), summing to 48 s.", "Its runs, timed or not, include those on the perfect crystal, and the semilocal search for the defect's structures."]}}